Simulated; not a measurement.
{"formula": "Na2MnGaS4", "space_group": "I-4", "property": "refractive index and optical absorption", "method": {"name": "r²SCAN by independent particles, moved to HSE06's gap, without excitons, local fields, phonons or spin–orbit coupling", "program": "dft", "known_error": "We have no test on magnets, and in our tests on 54 other crystals with direct gaps over 1.2 eV, it missed the refractive index measured below the gap by 3% on average."}, "notes": ["In a magnet one shift for all transitions is crude, and those within an ion's own shell, which colour many such crystals, are missing.", "The onsets share the error of HSE06's gap. In our tests on 44 magnetic insulators of 3d metals, HSE06 missed the measured gap, mostly an edge of absorption, by 0.7 eV on average, and was usually too wide.", "The remaining notes are on the crystal's structure and ground state.", "r²SCAN can choose the wrong magnetic order, or give one to a crystal that really has none."], "caution": "Some of these results are doubtful; see the notes after them.", "structure": {"cell": {"a": 6.609, "c": 7.928}, "sites": [["Na", "2a", 0, 0, 0], ["Na", "2c", 0, 0.5, 0.25], ["Mn", "2b", 0, 0, 0.5], ["Ga", "2d", 0, 0.5, 0.75], ["S", "8g", 0.1834, 0.265, 0.6048]], "relaxed_in": "r²SCAN", "starting_structure": "a calculated one from the Alexandria database"}, "values": {"refractive_index_at_long_wavelengths": 2.37, "electronic_permittivity": 5.64, "refractive_index_at_589_nm": 2.55, "refractive_index_at_589_nm_by_polarisation": {"across c": 2.65, "along c": 2.33}, "birefringence_at_long_wavelengths": 0.273, "birefringence_at_589_nm": 0.42, "abbe_number": null, "onset_of_direct_absorption_at_1_per_μm_eV": 1.88, "onset_above_band_gap_eV": 0.06, "onset_of_direct_absorption_at_10_per_μm_eV": 1.99, "direct_absorption_at_589_nm_per_μm": 17, "efficiency_of_an_ideal_solar_cell_0.5_μm_thick_by_direct_absorption_percent": 24.4}, "ground_state": {"method": "r²SCAN", "program": "dft", "energy_above_hull_meV_per_atom": 60, "magnetic_order": "antiferromagnetic"}, "notes_on_the_results": {"notes": ["Every transition is moved up by 0.68 eV, which makes the least direct gap 1.86 eV, as in HSE06. The band gap in HSE06 is 1.82 eV, and without phonons nothing is absorbed between the two.", "The transition across r²SCAN's least direct gap is weak: its Kane energy 2|p|²/m is 0.02 eV, as a mean over polarisations (0.03 across c and 0.00 along c). No transition at that point up to 3.0 eV higher has a mean Kane energy of 1 eV.", "The polarisations' onsets lie close together: their spread, from where one reaches 1 per μm to where all do, is 0.06 eV.", "Up to 9 eV, the mean ε₂, smoothed by 0.1 eV, has 5 peaks, of which the lowest in energy and the most prominent are 2.9 at 2.1 eV, 3.3 at 2.6 eV, 4.2 at 4.6 eV and 5.7 at 6.9 eV.", "Light of 589 nm lies above the direct gap, so the index there is the real part of a complex one, which we haven't tested and which can change fast with the wavelength. The mean index doesn't rise from 656 nm to 486, where it is 2.95 and 2.83, so it has no Abbe number.", "Sunlight (AM1.5G) offers 19.0 mA/cm² above the band gap of 1.82 eV, of which a film 500 nm thick on a mirror, with no reflection at its front, absorbs 17.4. With only the radiative loss of a perfect absorber with that gap, a film's efficiency would be 24.4%.", "The order of its spins splits polarisations that the given structure makes alike, so the spread of the onsets is unsure, and the birefringence may owe something to that order.", "The remaining notes are on the crystal's structure and ground state.", "Without a U, the gap in r²SCAN of a compound with moments on an open d shell can be several times too narrow."]}, "run_times": {"this_property": ["HSE06 single point with band energies (16 atoms, 30 k-points, bands at 6 k-points, spin-polarised): 33 s on 16 vCPUs (AMD EPYC).", "r²SCAN single point with independent-particle optics (16 atoms, 108 k-points, 146 bands, k·p interpolation between the k-points, spin-polarised): 37 s on 16 vCPUs (AMD EPYC).", "r²SCAN single point with independent-particle optics (16 atoms, 108 k-points, 1 k-point for the optics, 34 empty bands, spin-polarised): 38 s on 16 vCPUs (AMD EPYC).", "Together these used 29 vCPU-minutes."]}}